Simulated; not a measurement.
{"formula": "Ca2Sb", "space_group": "I4/mmm", "property": "relaxed structure and formation energy", "method": {"name": "r²SCAN+rVV10", "program": "dft", "known_error": "On compounds with a large volume per atom in our tests, it missed measured formation enthalpies by 0.06 eV per atom and volumes by 1.7% on average."}, "notes": ["A learned potential took the relaxation's first steps, and DFT finished it. No distortion of lower symmetry was looked for, except any that an order of spins or orbitals brings, so the crystal may be unstable against one.", "The values with spin–orbit coupling rest on a further run, with no atom moved. All the others leave it out.", "The hull is built from a list of measured and predicted phases of these elements, in the same method. Most of those were relaxed by a learned potential and then loosely by DFT, which in a few left the potential's cell as it was.", "A label such as Ca1 counts that element's sites, in the structure's order.", "The formation energy is relative to fcc Ca and rhombohedral Sb.", "Our list of phases has no other structure of this formula, so none was compared.", "Its two gaps alone don't show whether spin–orbit coupling has inverted the bands."], "caution": "Some of these results are doubtful; see the notes after them.", "values": {"formation_energy_eV_per_atom": -1.066, "energy_above_hull_meV_per_atom": 0, "cohesive_energy_eV_per_atom": 3.47, "band_gap_eV": 0.08, "gap_is_direct": false, "least_direct_gap_eV": 0.19, "density_g_per_cm3": 3.58, "volume_Å3_per_atom": 31.18, "magnetic_order": "none", "formation_energy_with_spin_orbit_eV_per_atom": -1.065, "band_gap_with_spin_orbit_eV": 0.08, "least_direct_gap_with_spin_orbit_eV": 0.19, "dimensions_of_bonding": 3, "is_polar": false, "nearest_neighbours_Å": {"Ca–Sb": 3.15}, "neighbours": {"Ca1": "4 Sb at 3.27 Å and 8 Ca (4 at 3.35 and 4 at 3.76 Å)", "Ca2": "5 Sb (1 at 3.15 and 4 at 3.42 Å) and 4 Ca at 3.76 Å", "Sb": "9 Ca (1 at 3.15, 4 at 3.27 and 4 at 3.42 Å)"}, "lowest_mixture_of_other_formulas": [{"formula": "Ca5Sb3", "space_group": "Pnma", "share_of_atoms": 0.889, "formation_energy_eV_per_atom": -1.196, "structure_is_from": "the Materials Project"}, {"formula": "Ca", "share_of_atoms": 0.111}], "energy_above_that_mixture_meV_per_atom": -3}, "measured": ["Measured on Ca2Sb (I4mm): density 3.65 g/cm³ (single crystal).", "Measured on Ca2Sb (I4mm): volume 30.04 Å³/atom (diffraction)."], "structure": {"cell": {"a": 4.742, "c": 16.643}, "sites": [["Ca", "4c", 0, 0.5, 0], ["Ca", "4e", 0, 0, 0.1751], ["Sb", "4e", 0, 0, 0.3644]], "relaxed_in": "r²SCAN+rVV10", "before_relaxation": {"source": "a calculated one from the Materials Project", "space_group": "I4/mmm", "cell": {"a": 4.757, "c": 16.786}, "sites": [["Ca", "4c", 0, 0.5, 0], ["Ca", "4e", 0, 0, 0.1755], ["Sb", "4e", 0, 0, 0.3646]]}}, "notes_on_the_results": {"notes": ["With a gap as narrow as this crystal's, r²SCAN+rVV10 can put the wrong valley lowest, as it does in Ge.", "The relaxed crystal is itself among the listed phases, one from the Materials Project, and the Materials Project or the COD lists a sample in its space group.", "No moments survive from a start with parallel spins.", "The band gap is indirect, from a point near k = (0.36, 0.36, 1) to the zone-boundary point k = (0.5, 0.5, 0.5). The least direct gap lies at the zone-boundary point k = (0.5, 0.5, 0.5). Here k is in the reciprocal axes of the conventional cell.", "In r²SCAN+rVV10, a gap as narrow as this crystal's is often half the real one, or less."]}, "run_times": {"relaxation_and_ground_state": ["r²SCAN+rVV10 single point, 5 runs (6 atoms): from 5 s (64 k-points, light settings) to 21 s (75 k-points, spin-polarised) on 4 vCPUs (Intel Xeon), summing to 57 s.", "r²SCAN+rVV10 relaxation (6 atoms, 100 k-points, 4 steps): 31 s on 4 vCPUs (Intel Xeon).", "r²SCAN+rVV10 single point with band energies, 2 runs (6 atoms, 147 k-points): 9 s (bands at 10 k-points) and 16 s (bands at 67 k-points) on 4 vCPUs (Intel Xeon).", "r²SCAN+rVV10+SOC single point with band energies (6 atoms, 64 k-points, bands at 9 k-points): 35 s on 4 vCPUs (Intel Xeon 6975P-C).", "r²SCAN+rVV10+SOC single point with band energies (6 atoms, 64 k-points, with a search for the band edges): 6 s on one H100 GPU.", "Together these used 9.9 vCPU-minutes and 6 s of an H100."]}}